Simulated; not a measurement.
{"formula": "PrNi4Cd", "space_group": "F-43m", "property": "surface energy and work function", "of": {"face": "(1 0 0)", "terminations": ["2 Ni, with Pr at 0.87 Å beneath it as cut", "Cd, with 2 Ni at 0.90 Å beneath it as cut"]}, "method": {"name": "r²SCAN on a slab", "program": "our DFT code", "known_error": "In our r²SCAN tests on four faces of Fe and Ni, work functions were 0.25 to 1.0 eV too low, and Fe's mean surface energy matched measurement; other magnets' are untested."}, "notes": ["The slab was started in the crystal's magnetic order, and no other was tried at the face.", "The surface stress is rough: in our test on one face of a metal, it went from 0.8 to 1.9 N/m with the mesh and the thickness.", "The cut breaks 23.9 Ni–Cd (2.94 Å), 15.9 Ni–Ni (2.54 Å), 15.9 Pr–Ni (2.94 Å) and 8.0 Pr–Cd (3.07 Å) bonds per nm², for the two new faces together.", "The slab's two sides differ, so its energy and stress are their means, and any pair of numbers is in the order of the terminations.", "The slab is bare and stoichiometric. A learned potential (PET-OMat) chose its cut and starting positions, from which r²SCAN relaxed it, with its middle held. A reconstruction may have been missed, and no other thickness was tried.", "The remaining notes are on the crystal's structure and ground state.", "Pr is calculated as trivalent, with its 4f electrons held in the core, so their moment and levels are left out. Its PAW file is pslibrary's, regenerated with an added f projector that was set by agreement with VASP."], "caution": "The crystal's structure or ground state is in some doubt; see the notes after the results.", "values": {"mean_surface_energy_J_per_m2": 1.69, "work_function_eV": [4.08, 4.23], "mean_tensile_surface_stress_averaged_over_directions_N_per_m": 1.3, "outer_atoms_move_out_from_slab_middle_A": [{"Ni": -0.24}, {"Cd": 0.05}]}, "structure": {"cell": {"a": 7.092}, "sites": [["Pr", "4a", 0, 0, 0], ["Ni", "16e", 0.6232, 0.6232, 0.6232], ["Cd", "4c", 0.25, 0.25, 0.25]], "relaxed_in": "r²SCAN", "starting_structure": "a calculated one from the Materials Project", "slab": {"atoms": 18, "thickness_A": 10.6, "surface_cell": {"a": 5.01, "b": 5.01, "gamma": 90.0}}}, "ground_state": {"method": "r²SCAN", "program": "our DFT code", "energy_above_hull_meV_per_atom": 12, "magnetic_order_without_4f_moments": "ferromagnetic"}, "notes_on_the_results": {"notes": ["Another cut of this face gives 1.6 J/m².", "Another cut of this face gives 1.61 J/m².", "The remaining notes are on the crystal's structure and ground state.", "DFT often gives a metal weak moments, outside its 4f shells, that the real one lacks, so this one's may not be real. In the real crystal, ordered 4f spins can induce such weak moments, and set their order."]}, "run_times": {"this_property": ["The learned potential PET-OMat, first guess at the structure, which DFT may not use (6 atoms): 6 s on 4 vCPUs (Intel Xeon).", "The learned potential PET-OMat, screening and relaxations of candidate slabs, 3 runs (at most 96 atoms): from 28 s (1 face) to 2.5 min (7 faces) on 16 vCPUs (AMD EPYC), summing to 3.5 min.", "Our DFT code, r²SCAN relaxation in a fixed cell, 7 runs (spin-polarised, cell with vacuum): from 79 s (18 atoms, 64 k-points, 4 steps) to 14 min (60 atoms, 20 k-points, 5 steps) on 16 vCPUs (Intel Xeon), summing to 34 min.", "Our DFT code, r²SCAN single point, 11 runs (spin-polarised): from 59 s (18 atoms, 121 k-points, cell with vacuum) to 17 min (60 atoms, 42 k-points, cell with vacuum) on 16 vCPUs (Intel Xeon), summing to 62 min.", "Our DFT code, r²SCAN single point, 2 runs (6 atoms, spin-polarised): 6.4 min (1,936 k-points) and 7.6 min (2,299 k-points) on 4 vCPUs (Intel Xeon).", "Together these used 28 vCPU-hours.", "These runs were for 7 cuts of its faces together."]}}